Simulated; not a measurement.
{"formula": "Hg2CdSe2S", "space_group": "Cmc2_1", "property": "surface energy and work function", "of": {"face": "(1 1 0)", "termination": "HgCdSeS, with Hg2Se2 at 2.16 Å beneath it as cut"}, "method": {"name": "r²SCAN+rVV10 on a slab", "program": "dft", "known_error": "In our r²SCAN tests, work functions were 0.2 eV too low on average and up to 0.7 (37 faces of 16 crystals), and five elements' mean surface energies within 21% of measurement; compounds' are untested."}, "notes": ["The surface stress is rough: in our test on one face of a metal, it went from 0.8 to 1.9 N/m with the mesh and the thickness.", "The cut breaks 3.9 Cd–S (2.53 Å) and 3.9 Hg–Se (2.65 Å) bonds per nm², for the two new faces together.", "The slab is bare and stoichiometric. A learned potential (PET-OMat) chose its cut and starting positions, from which r²SCAN+rVV10 relaxed it. A reconstruction may have been missed, and no other thickness was tried.", "The values leave out spin–orbit coupling."], "caution": "Some of these results are doubtful; see the notes after them.", "values": {"surface_energy_J_per_m2": 0.37, "work_function_eV": null, "tensile_surface_stress_averaged_over_directions_N_per_m": 0.3, "outer_atoms_move_out_from_slab_middle_A": {"Se": 0.12, "Hg": -0.18, "S": 0.07, "Cd": -0.68}}, "structure": {"cell": {"a": 12.823, "b": 7.397, "c": 6.99}, "sites": [["Hg", "8b", 0.1622, 0.1732, 0], ["Cd", "4a", 0, 0.3433, 0.4815], ["Se", "8b", 0.1637, 0.1685, 0.618], ["S", "4a", 0, 0.3398, 0.1191]], "relaxed_in": "r²SCAN+rVV10", "starting_structure": "a calculated one from the Alexandria database", "slab": {"atoms": 24, "thickness_A": 12.8, "surface_cell": {"a": 6.99, "b": 7.4, "gamma": 90.0}}}, "ground_state": {"method": "r²SCAN+rVV10", "program": "dft", "energy_above_hull_meV_per_atom": 39, "magnetic_order": "none"}, "notes_on_the_results": {"notes": ["The crystal has next to no gap, but the slab has one of 1.13 eV, and its Fermi level is taken at the middle of that. So its levels are unreliable, and aren't given as values.", "Relaxing moves Hg atoms by up to 1.0 Å, so the values are of a face that has rearranged, and may no longer end as it was cut.", "The atoms of so soft a crystal can stay where the learned potential left them, with forces under the limit, so the outer atoms' moves are unsure.", "Another cut of this face gives 0.33 J/m², as the mean of its two sides.", "The remaining notes are on the crystal's structure and ground state.", "In r²SCAN+rVV10, a gap as narrow as this crystal's is often half the real one, or less."]}, "run_times": {"this_property": ["The learned potential PET-OMat, first guess at the structure, which DFT may not use (12 atoms): 10 s on 4 vCPUs (AMD EPYC).", "The learned potential PET-OMat, screening and relaxations of candidate slabs, 3 runs (at most 112 atoms): from 52 s (1 face) to 11 min (12 faces) on 16 vCPUs, summing to 13 min.", "r²SCAN+rVV10 relaxation in a fixed cell (24 atoms, 30 k-points, cell with vacuum, 4 steps): 4.0 min on 4 vCPUs (Intel Xeon Platinum 8488C).", "r²SCAN+rVV10 single point, 2 runs: 49 s (12 atoms, 704 k-points) and 75 s (24 atoms, 64 k-points, cell with vacuum) on 16 vCPUs (AMD EPYC).", "r²SCAN+rVV10 single point (12 atoms, 704 k-points): 5 s on one H100 GPU.", "r²SCAN+rVV10 single point with band energies, 3 runs (24 atoms, 64 k-points, cell with vacuum): from 63 s (bands at 16 k-points) to 89 s (bands at 20 k-points) on 16 vCPUs (AMD EPYC), summing to 3.8 min.", "r²SCAN+rVV10 relaxation in a fixed cell, 3 runs (cell with vacuum): from 94 s (24 atoms, 30 k-points, 8 steps) to 3.9 min (48 atoms, 15 k-points, 7 steps) on 16 vCPUs (AMD EPYC), summing to 8.5 min.", "r²SCAN+rVV10 single point, 4 runs: from 57 s (24 atoms, 64 k-points, cell with vacuum) to 2.9 min (48 atoms, 40 k-points, cell with vacuum) on 16 vCPUs (AMD EPYC), summing to 7.6 min.", "Together these used 9.6 vCPU-hours and 5 s of an H100.", "These runs were for 4 cuts of its faces together."]}}